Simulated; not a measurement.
{"material": "amorphous Ta₆₇Ba₃₃ oxide", "nominal_atomic_percent": {"Ba": 10.98, "O": 66.72, "Ta": 22.3}, "how_its_cells_were_made": "The learned potential PET-MAD-S 1.6 cooled 6 melts of about 99 atoms (starting temperature 4200 to 4500 K) at 91 to 99 K/ps, with its pressure corrected to DFT's, to 45% of their starting temperature, and then to 300 K in a few ps. VASP, in r²SCAN+rVV10 without spin, then relaxed each glass's atoms and volume at 0 K. Springs kept the hot anions from pairing. So fast a quench leaves more disorder than a real glass has, and the composition may really crystallise or unmix.", "cell": "Number 2 of 6. One cell's values scatter about the glass's.", "atoms_in_the_cell": {"Ba": 11, "O": 66, "Ta": 22}, "structure": {"method": "A learned potential's quench, last relaxed in r²SCAN+rVV10 by our DFT code.", "cubic_cell_side_angstrom": 11.679, "positions_angstrom": {"Ba": [[3.43, 3.58, 9.1], [4.59, 9.92, 11.14], [5.0, 1.27, 4.44], [10.46, 5.05, 7.89], [3.11, 7.6, 8.09], [8.7, 11.18, 1.47], [1.32, 3.84, 0.69], [0.48, 8.6, 10.97], [7.01, 6.95, 8.52], [9.32, 0.54, 6.18], [10.53, 7.66, 3.48]], "O": [[5.93, 3.0, 9.07], [8.19, 6.9, 2.55], [0.51, 5.9, 2.34], [6.64, 2.25, 0.1], [4.79, 6.19, 6.62], [10.71, 4.79, 11.03], [1.67, 4.81, 4.4], [6.63, 8.22, 5.92], [7.44, 3.29, 2.7], [9.68, 9.81, 10.87], [7.49, 6.91, 11.6], [0.38, 7.44, 8.55], [7.47, 1.4, 7.97], [0.59, 1.08, 4.51], [2.0, 1.57, 10.64], [10.23, 7.43, 6.31], [5.62, 9.42, 8.46], [2.01, 8.01, 3.32], [2.4, 5.1, 7.07], [0.38, 10.01, 4.1], [2.95, 7.91, 10.72], [4.65, 4.28, 11.59], [9.37, 6.67, 9.69], [0.01, 11.41, 10.32], [6.29, 11.0, 3.37], [1.63, 1.24, 1.8], [7.19, 2.31, 5.54], [3.87, 5.88, 4.25], [2.65, 10.92, 5.89], [9.3, 4.62, 3.88], [11.49, 11.17, 1.56], [8.56, 3.22, 9.87], [2.77, 10.21, 8.78], [6.09, 0.13, 9.82], [4.77, 0.43, 7.48], [4.89, 7.53, 0.73], [0.54, 3.49, 8.9], [7.77, 4.54, 7.35], [2.67, 10.81, 3.32], [8.24, 10.56, 8.45], [1.29, 8.59, 6.13], [11.25, 2.16, 11.11], [10.37, 7.45, 0.75], [4.8, 6.2, 9.66], [1.81, 1.24, 7.99], [6.82, 10.87, 6.07], [11.29, 3.26, 6.0], [8.71, 0.67, 10.52], [10.51, 1.1, 8.47], [10.75, 10.06, 7.99], [11.38, 3.17, 3.07], [8.74, 4.61, 0.82], [8.71, 9.7, 4.0], [3.09, 5.73, 1.48], [6.62, 5.65, 4.7], [2.67, 2.78, 5.29], [4.87, 3.53, 6.5], [9.35, 1.24, 3.78], [6.15, 5.39, 1.92], [4.6, 2.78, 2.34], [2.23, 10.58, 0.22], [9.45, 2.11, 1.25], [6.05, 8.18, 3.41], [6.88, 9.41, 0.97], [3.92, 8.54, 5.17], [2.29, 5.32, 10.58]], "Ta": [[2.99, 11.54, 7.59], [6.43, 10.98, 8.0], [2.18, 6.16, 3.0], [6.59, 7.69, 1.45], [9.32, 6.3, 11.49], [9.78, 11.04, 9.57], [7.62, 5.23, 3.22], [2.3, 9.4, 4.65], [0.77, 3.02, 4.68], [5.74, 3.6, 1.23], [7.08, 1.77, 9.97], [11.41, 8.48, 7.21], [3.76, 6.29, 11.2], [0.39, 1.75, 9.27], [0.92, 11.57, 3.1], [3.42, 4.58, 5.7], [9.42, 2.83, 2.98], [5.35, 7.12, 5.12], [9.66, 3.25, 11.35], [6.96, 9.71, 4.46], [6.7, 3.1, 7.12], [1.14, 0.31, 0.14]]}}, "density": {"method": "The volume that VASP's r²SCAN+rVV10 gave after the learned potential's quench.", "known_error": "It was 4% from the measured density (root mean square) in 45 oxide glasses and dense films.", "g_per_cm3": 6.83}, "thermal_conductivity": {"method": "Calculated by the harmonic theory of Allen and Feldman, in r²SCAN+rVV10 without spin, by our plane-wave PAW DFT code. That relaxed the cell's atoms again at its volume, to 0.003 eV/Å, and found its force constants by perturbation theory, at 500 eV and Γ. They were interpolated to 4×4×4 wavevectors, with the long-ranged forces of the Born charges. A mode's diffusivity sums its couplings to the others by the heat flux, and we gave that sum's delta function a Gaussian's standard deviation of 0.94 meV, which is four spacings of the lower half of the modes. The modes have Bose–Einstein statistics, and the structure is frozen at every temperature. Anharmonicity, the long free paths of sound waves, any electrons' heat and a film's interfaces are left out.", "known_error": "It usually reads low, and it failed its check on films. For about 55 bulk oxide glasses at room temperature, it gave a median 0.8 of the measured value, and 0.65 to 1.1 for eight in ten. About a quarter of those were measured as diffusivities, which we multiplied by our own heat capacities. For 19 oxide and nitride films the median was 0.8 too, but that range was 0.5 to 1.6, and it predicted the changes between one laboratory's films no better than assuming none. In–Zn and In–Ga–Zn oxides read 0.45 to 0.75, and no oxide of Hf or Zr could be checked. Other temperatures are nearly unchecked, and the cold values can be much lower still, as Si₃N₄'s was at 100 K.", "cautions": ["Some of these results are doubtful; see the notes after them."], "at_300_k_w_per_m_k": 0.477, "along_x_y_and_z_at_300_k_w_per_m_k": [0.478, 0.478, 0.475], "by_temperature_w_per_m_k": {"100 K": 0.293, "150 K": 0.363, "200 K": 0.413, "250 K": 0.449, "300 K": 0.477, "400 K": 0.514, "500 K": 0.535, "600 K": 0.549}, "notes_on_the_results": {"cautions": ["In this cell, some interpolated modes away from Γ are imaginary, and are left out."]}}, "dielectric_response": {"method": "Perturbation theory in r²SCAN+rVV10 by our DFT code, on a shifted 2×2×2 mesh, with the ions' part from the harmonic modes at Γ. One soft mode can dominate that part in a cell.", "known_error": "These weren't themselves checked against measurements. In 356 oxide cells both constants were a median 2% above those of a method in VASP, whose static constant erred by about 25% against measured oxides. That one was 1.6 to 1.8 times too high for five of nine films with much La or Zr, and only 0.4 to 0.6 of the four highest measured constants, those of Nb₂O₅, SrTa₂O₆, LaLuO₃ and a bismuth borate.", "electronic_dielectric_constant": 3.62, "static_dielectric_constant": 14.2, "mean_born_charges_e": {"Ba": 2.86, "O": -2.19, "Ta": 5.15}}, "run_times": ["r²SCAN+rVV10 relaxation, perturbation theory with a field and Allen–Feldman sums in our DFT code (99 atoms): 631 s on 16 vCPUs (AMD EPYC)."]}